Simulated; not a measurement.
{"formula": "Hf2TaSe6", "space_group": "C2/m", "property": "plasma frequency and Fermi velocity", "method": {"name": "r²SCAN+rVV10", "program": "The DFT code and BoltzTraP2 26.3.1", "known_error": "In our tests on 28 metals, its plasma frequencies missed the measured ones by 13% in the median and were mostly too high, most of all in the magnets Fe and FeSn, at 1.7 and 2.6 times the measured."}, "notes": ["BoltzTraP2 interpolated the bands from 770 irreducible k-points. The sums over the Fermi surface are at 300 K, without spin–orbit coupling. The plasma frequency is Drude's, unscreened. All electrons are taken to have one mean free path λ, which isn't calculated. Correlations that make electrons heavier are left out."], "structure": {"cell": {"a": 16.52, "b": 3.651, "c": 7.653, "beta": 106.65}, "sites": [["Hf", "4i", 0.3347, 0, 0.6682], ["Ta", "2a", 0, 0, 0], ["Se", "4i", 0.1636, 0, 0.0773], ["Se", "4i", 0.1662, 0, 0.5836], ["Se", "4i", 0.5026, 0, 0.7573]], "relaxed_in": "r²SCAN+rVV10", "starting_structure": "a calculated one from the Alexandria database"}, "values": {"plasma_frequency_eV": 2.69, "rms_fermi_velocity_1e5_m_per_s": 4.75, "resistivity_times_mean_free_path_1e-16_ohm_m2": 34.1, "lowest_plasma_frequency_eV": 0.96, "highest_plasma_frequency_eV": 3.58, "resistivity_times_mean_free_path_along_best_axis_1e-16_ohm_m2": 20.8, "resistivity_times_mean_free_path_along_worst_axis_1e-16_ohm_m2": 226}, "ground_state": {"method": "r²SCAN+rVV10", "program": "dft", "energy_above_hull_meV_per_atom": 45, "magnetic_order": "none"}, "notes_on_the_results": {"notes": ["The plasma frequency is 3.58 eV along b, 2.81 at 23° from [101] and 0.96 at 19° from [10−1], with a root mean square of 2.69. On their own k-mesh, these sums have 0.30 states per eV and atom at the Fermi level.", "The resistivity times λ is 20.8 × 10⁻¹⁶ Ω m² along b, 28.1 at 23° from [101] and 226 at 19° from [10−1], with a harmonic mean of 34.1."]}, "run_times": {"this_property": ["r²SCAN+rVV10 single point with band energies, 5 runs (9 atoms, 225 k-points): from 13 s (bands at 112 k-points) to 26 s (bands at 770 k-points) on 16 vCPUs (AMD EPYC), summing to 91 s.", "BoltzTraP2, band interpolation and Boltzmann transport, 3 runs (9 atoms, 2 bands): from 2 s (112 irreducible k-points) to 4 s (770 irreducible k-points) on 4 vCPUs (AMD EPYC), summing to 9 s.", "Together these used 25 vCPU-minutes."]}}